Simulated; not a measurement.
{"material": "amorphous Al₂Si₂O₇ on Si", "family": "amorphous insulators on silicon, germanium and other cubic channels", "design": {"channel": "Si", "host": "Si", "guest": "Al", "share": 0.5, "nitrogen": 0}, "what": "one cell of amorphous Al₂Si₂O₇", "formula": "Al22O77Si22", "method": "Quenched from the melt with the learned potential PET-MAD, which also gave the vibrations, and relaxed with its cell in r²SCAN (our DFT code). The gap with vibrations is from one snapshot, so its difference from the gap at rest is noisy. A gap is at Γ. It passes over one filled level for every 20 anions, and up to as many empty ones that are spread over fewer than ten atoms. The optical permittivity is from r²SCAN in VASP.", "check_against_measurements": {"summary": "This method failed its check, against internal photoemission from one group on 12 channels and photoemission from seven groups on silicon. Between channels, a change in the insulator's conduction edge over the channel's valence edge was 0.68 eV off (root mean square), where 0.5 was allowed and predicting no change gives 0.70. A change of insulator was 0.69 eV off for electrons, against 0.64, and 0.87 for holes, against 0.92. Without silica, both were about twice as far off as predicting no change. Against internal photoemission, the conduction edges of insulators other than silica lay 0.5 eV too low on silicon, on average, and 0.5 eV too high on germanium. Barriers for holes were 0.7 eV too high on average, and Al₂O₃'s and HfO₂'s on silicon 0.9 to 2.3 eV too high. Nine of the alloy channels weren't compared, SiGe among them. The channel's gap, which the barrier for electrons subtracts, is unchecked, as are the density, the permittivity and the bonds.", "properties": {}}, "caveats": ["By our own rule, a cell is partly crystallised if its cations' strongest Bragg peak is over half a perfect crystal's. Glassy ones have 0.15 to 0.4 of it, and some lie between.", "The hybrid's gaps of these glasses can miss those of real films by about 2 eV either way. Silica's is 9.9 eV against a measured 8.9 (Afanas'ev and Stesmans, 2000)."], "quench_ps": 13.8, "partly_crystallised": false, "density_g_cm3": 2.424, "optical_permittivity_zz": 2.271, "gap_ev": {"r2scan": 4.987, "hse06": 6.086, "dielectric_dependent_pbe0": 8.791, "dielectric_dependent_pbe0_with_vibrations": 8.615}, "cations": {"Al": {"anions_around": 4.136, "median_bond_angstrom": 1.774}, "Si": {"anions_around": 4.0, "median_bond_angstrom": 1.614}}, "largest_force_left_ev_angstrom": 0.031, "structure_from_learned_potential": {"lattice_angstrom": [[11.835, 0.0, 0.0], [0.0, 11.835, 0.0], [0.0, 0.0, 11.835]], "sites_fractional": [["O", 0.2034, 0.8318, 0.4268], ["Al", 0.1218, 0.5849, 0.9437], ["Si", 0.2019, 0.4149, 0.7767], ["Al", 0.204, 0.965, 0.8358], ["Si", 0.6311, 0.5346, 0.9883], ["O", 0.2128, 0.0861, 0.7402], ["O", 0.299, 0.1929, 0.9212], ["O", 0.9121, 0.8171, 0.3924], ["O", 0.6953, 0.1142, 0.4222], ["Si", 0.204, 0.6939, 0.4242], ["O", 0.2797, 0.0258, 0.5108], ["Si", 0.0175, 0.2909, 0.5224], ["O", 0.3298, 0.9777, 0.9071], ["O", 0.4476, 0.7523, 0.6289], ["Si", 0.7987, 0.2539, 0.9336], ["Al", 0.6946, 0.3249, 0.6924], ["O", 0.8249, 0.6384, 0.841], ["Al", 0.5357, 0.6319, 0.3028], ["O", 0.9564, 0.0139, 0.7561], ["Si", 0.4244, 0.6442, 0.5478], ["O", 0.9269, 0.5512, 0.6134], ["O", 0.3571, 0.2127, 0.6219], ["O", 0.7037, 0.0473, 0.719], ["O", 0.6431, 0.5121, 0.2837], ["O", 0.2448, 0.6548, 0.3018], ["O", 0.8635, 0.578, 0.3883], ["Si", 0.843, 0.9312, 0.4027], ["O", 0.449, 0.5559, 0.2167], ["Si", 0.5276, 0.4478, 0.1978], ["O", 0.4732, 0.9414, 0.3788], ["O", 0.7677, 0.3866, 0.4175], ["O", 0.7394, 0.227, 0.5866], ["Si", 0.6174, 0.0854, 0.0358], ["O", 0.9338, 0.7947, 0.6995], ["O", 0.2545, 0.3328, 0.3121], ["O", 0.6269, 0.6511, 0.0641], ["O", 0.0995, 0.0831, 0.9087], ["O", 0.538, 0.2972, 0.6737], ["Al", 0.1153, 0.3628, 0.2933], ["Si", 0.661, 0.9569, 0.809], ["O", 0.5276, 0.0865, 0.576], ["O", 0.6617, 0.7025, 0.6852], ["Si", 0.5715, 0.8057, 0.643], ["Al", 0.7776, 0.2418, 0.4353], ["Si", 0.1862, 0.1767, 0.8475], ["O", 0.0912, 0.4748, 0.1998], ["Al", 0.7978, 0.7407, 0.747], ["Al", 0.6922, 0.0815, 0.5734], ["Si", 0.1645, 0.958, 0.4577], ["O", 0.8871, 0.0301, 0.3139], ["O", 0.7289, 0.3131, 0.8343], ["O", 0.1153, 0.0385, 0.3588], ["O", 0.6054, 0.7568, 0.2573], ["Al", 0.953, 0.9366, 0.6348], ["O", 0.4697, 0.1157, 0.7968], ["O", 0.577, 0.5514, 0.8659], ["Si", 0.8696, 0.5321, 0.9082], ["Al", 0.9833, 0.5429, 0.4802], ["O", 0.6269, 0.8561, 0.5305], ["O", 0.8387, 0.9718, 0.5363], ["O", 0.4823, 0.1135, 0.0207], ["O", 0.1845, 0.6495, 0.0548], ["Al", 0.0005, 0.1257, 0.3355], ["Al", 0.1598, 0.6193, 0.1914], ["O", 0.7996, 0.6647, 0.2093], ["Al", 0.8399, 0.8739, 0.9686], ["Al", 0.4263, 0.0553, 0.4518], ["O", 0.3223, 0.4069, 0.7204], ["O", 0.7015, 0.1849, 0.0016], ["O", 0.902, 0.1934, 0.8646], ["O", 0.1317, 0.2244, 0.5421], ["O", 0.4789, 0.3387, 0.2585], ["O", 0.9336, 0.2059, 0.4507], ["Si", 0.976, 0.455, 0.6946], ["O", 0.2922, 0.6407, 0.5179], ["Si", 0.6984, 0.7333, 0.1471], ["Al", 0.9076, 0.702, 0.3066], ["O", 0.5728, 0.4367, 0.0703], ["O", 0.8714, 0.3067, 0.0389], ["O", 0.6347, 0.9892, 0.9376], ["O", 0.0412, 0.4022, 0.4345], ["O", 0.9718, 0.5501, 0.0031], ["Al", 0.2325, 0.1391, 0.6001], ["O", 0.9615, 0.8046, 0.9268], ["Al", 0.4201, 0.3888, 0.6143], ["Al", 0.8803, 0.2921, 0.1815], ["O", 0.4074, 0.3878, 0.4681], ["Al", 0.9597, 0.5376, 0.1507], ["O", 0.9493, 0.3343, 0.6304], ["Al", 0.5905, 0.8604, 0.3828], ["O", 0.0131, 0.6651, 0.2131], ["O", 0.8922, 0.0099, 0.979], ["O", 0.0778, 0.6465, 0.447], ["O", 0.7604, 0.86, 0.8327], ["Si", 0.7767, 0.4834, 0.327], ["O", 0.1333, 0.8538, 0.7868], ["O", 0.477, 0.5392, 0.6254], ["Si", 0.9558, 0.0714, 0.8773], ["O", 0.7873, 0.2179, 0.2671], ["O", 0.1123, 0.4667, 0.686], ["O", 0.0757, 0.9584, 0.5601], ["O", 0.6455, 0.0482, 0.162], ["Si", 0.0269, 0.7733, 0.8128], ["O", 0.7553, 0.8351, 0.0815], ["O", 0.4014, 0.1787, 0.383], ["O", 0.5035, 0.6679, 0.4379], ["Al", 0.6039, 0.5585, 0.7203], ["O", 0.0179, 0.2504, 0.2465], ["O", 0.1401, 0.2887, 0.7955], ["Al", 0.7292, 0.0755, 0.2783], ["O", 0.5586, 0.8883, 0.7497], ["O", 0.9256, 0.4445, 0.8202], ["O", 0.7631, 0.4953, 0.985], ["Si", 0.4766, 0.1723, 0.6735], ["O", 0.7208, 0.9217, 0.3395], ["Si", 0.3815, 0.3095, 0.3585], ["Si", 0.3989, 0.0957, 0.9152], ["O", 0.1986, 0.4715, 0.8978], ["O", 0.0701, 0.6471, 0.8206], ["O", 0.8591, 0.4427, 0.2187], ["O", 0.6958, 0.4659, 0.6637]]}, "structure_after_r2scan": {"lattice_angstrom": [[11.637, -0.06, -0.058], [-0.06, 12.477, 0.11], [-0.058, 0.11, 11.529]], "sites_fractional": [["O", 0.1894, 0.8333, 0.4356], ["Al", 0.1326, 0.5822, 0.9419], ["Si", 0.2006, 0.4058, 0.7837], ["Al", 0.1975, 0.9744, 0.8503], ["Si", 0.6309, 0.5437, 0.99], ["O", 0.2045, 0.0878, 0.7492], ["O", 0.299, 0.1906, 0.9291], ["O", 0.9249, 0.8193, 0.3569], ["O", 0.7002, 0.1114, 0.4268], ["Si", 0.1936, 0.7016, 0.4293], ["O", 0.2885, 0.0268, 0.499], ["Si", 0.0138, 0.2871, 0.5229], ["O", 0.3281, 0.9855, 0.9186], ["O", 0.4462, 0.7463, 0.6356], ["Si", 0.7985, 0.2521, 0.9289], ["Al", 0.6823, 0.3323, 0.6885], ["O", 0.8338, 0.6352, 0.8302], ["Al", 0.5296, 0.6371, 0.3033], ["O", 0.96, 0.0138, 0.7587], ["Si", 0.413, 0.6451, 0.5552], ["O", 0.9248, 0.5352, 0.6083], ["O", 0.3372, 0.202, 0.622], ["O", 0.7121, 0.041, 0.7091], ["O", 0.6411, 0.5178, 0.285], ["O", 0.2428, 0.6684, 0.3066], ["O", 0.8643, 0.57, 0.3833], ["Si", 0.859, 0.9253, 0.3884], ["O", 0.4433, 0.5596, 0.2174], ["Si", 0.5245, 0.4587, 0.2005], ["O", 0.4837, 0.9582, 0.3718], ["O", 0.7644, 0.3818, 0.4105], ["O", 0.7259, 0.2383, 0.5839], ["Si", 0.6229, 0.0808, 0.0317], ["O", 0.9446, 0.7985, 0.7042], ["O", 0.2558, 0.3259, 0.3154], ["O", 0.6235, 0.655, 0.0632], ["O", 0.0961, 0.0868, 0.9214], ["O", 0.5255, 0.2973, 0.6755], ["Al", 0.1171, 0.359, 0.2943], ["Si", 0.6651, 0.9543, 0.8011], ["O", 0.5206, 0.0983, 0.578], ["O", 0.6652, 0.7037, 0.686], ["Si", 0.5724, 0.7994, 0.6384], ["Al", 0.7715, 0.2428, 0.4292], ["Si", 0.1832, 0.1768, 0.8541], ["O", 0.0998, 0.4719, 0.204], ["Al", 0.8038, 0.7452, 0.7496], ["Al", 0.6765, 0.1032, 0.5781], ["Si", 0.1704, 0.9594, 0.4563], ["O", 0.8911, 0.0349, 0.3071], ["O", 0.729, 0.3144, 0.8295], ["O", 0.1108, 0.0354, 0.3587], ["O", 0.5993, 0.7594, 0.2579], ["Al", 0.9698, 0.9355, 0.6392], ["O", 0.467, 0.12, 0.7991], ["O", 0.5774, 0.5587, 0.8636], ["Si", 0.872, 0.5336, 0.9049], ["Al", 0.986, 0.5337, 0.4752], ["O", 0.6229, 0.8377, 0.5174], ["O", 0.8713, 0.9487, 0.5247], ["O", 0.487, 0.1107, 0.0265], ["O", 0.1997, 0.6395, 0.0556], ["Al", 0.0014, 0.1292, 0.3378], ["Al", 0.1664, 0.6144, 0.1943], ["O", 0.7955, 0.6698, 0.2107], ["Al", 0.8423, 0.8728, 0.9715], ["Al", 0.4315, 0.0647, 0.4435], ["O", 0.3219, 0.3963, 0.7258], ["O", 0.7035, 0.1794, 0.9952], ["O", 0.899, 0.1856, 0.8648], ["O", 0.1247, 0.2156, 0.5369], ["O", 0.4794, 0.3509, 0.2586], ["O", 0.9266, 0.2074, 0.4501], ["Si", 0.9728, 0.4445, 0.6938], ["O", 0.2765, 0.6494, 0.5313], ["Si", 0.695, 0.7355, 0.1469], ["Al", 0.9134, 0.6941, 0.3027], ["O", 0.5709, 0.4491, 0.0708], ["O", 0.8689, 0.3087, 0.0347], ["O", 0.6353, 0.9916, 0.9292], ["O", 0.0413, 0.3971, 0.4353], ["O", 0.9803, 0.5462, 0.9981], ["Al", 0.2169, 0.1207, 0.5976], ["O", 0.9595, 0.7964, 0.9356], ["Al", 0.4229, 0.3996, 0.6194], ["Al", 0.8763, 0.2938, 0.1816], ["O", 0.4094, 0.3855, 0.4722], ["Al", 0.9672, 0.5267, 0.1482], ["O", 0.9477, 0.3277, 0.6344], ["Al", 0.5936, 0.8703, 0.3716], ["O", 0.015, 0.6492, 0.2072], ["O", 0.8925, 0.0028, 0.9819], ["O", 0.0661, 0.6476, 0.4429], ["O", 0.7632, 0.86, 0.8305], ["Si", 0.775, 0.4805, 0.3245], ["O", 0.1364, 0.8613, 0.8048], ["O", 0.466, 0.5437, 0.6332], ["Si", 0.9532, 0.07, 0.8807], ["O", 0.7828, 0.2167, 0.2655], ["O", 0.1112, 0.4583, 0.6897], ["O", 0.1019, 0.978, 0.5771], ["O", 0.6556, 0.0432, 0.1597], ["Si", 0.0354, 0.7741, 0.8231], ["O", 0.7478, 0.8353, 0.0791], ["O", 0.4163, 0.1872, 0.3791], ["O", 0.4874, 0.6575, 0.4398], ["Al", 0.6046, 0.565, 0.7168], ["O", 0.0176, 0.2526, 0.2474], ["O", 0.1366, 0.2865, 0.807], ["Al", 0.7357, 0.0741, 0.2805], ["O", 0.563, 0.8877, 0.7378], ["O", 0.9191, 0.4424, 0.821], ["O", 0.7648, 0.5058, 0.9879], ["Si", 0.4604, 0.1786, 0.6737], ["O", 0.7281, 0.9253, 0.3362], ["Si", 0.3867, 0.3108, 0.3608], ["Si", 0.3982, 0.0978, 0.9212], ["O", 0.1974, 0.4662, 0.9029], ["O", 0.0858, 0.6566, 0.8222], ["O", 0.8582, 0.4402, 0.2141], ["O", 0.6798, 0.466, 0.6566]]}, "run_times": ["r²SCAN and HSE06 on the channel's crystal in our DFT code (8 atoms): 26 s on 16 vCPUs (Intel Xeon).", "melt, quench and vibrations of the glass with PET-MAD, 6 runs (121 atoms): 1,973 to 2,787 s each on 4 vCPUs (AMD EPYC).", "r²SCAN relaxation of the glass in our DFT code, 6 runs (121 atoms): 88 to 274 s each on 16 vCPUs (AMD EPYC).", "levels of the glass in our DFT code, once with HSE06 and twice with dielectric-dependent PBE0, 6 runs (121 atoms): 221 to 248 s each on 16 vCPUs (AMD EPYC).", "melt and quench of the insulator on the channel with PET-MAD, 10 runs (236 atoms): 491 to 3,204 s each on 16 vCPUs (AMD EPYC, Intel Xeon).", "r²SCAN relaxation of the stack in our DFT code, 10 runs (236 atoms): 77 to 493 s each on 16 vCPUs (AMD EPYC, Intel Xeon)."]}